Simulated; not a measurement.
{"material": "amorphous Si₀.₇Zr₀.₃O₂ on Ge", "family": "amorphous insulators on silicon, germanium and other cubic channels", "design": {"channel": "Ge", "host": "Si", "guest": "Zr", "share": 0.3, "nitrogen": 0}, "what": "one periodic stack of amorphous Si₀.₇Zr₀.₃O₂ and Ge(001), with two interfaces", "formula": "Zr13Ge88O104Si31", "method": "A stack is periodic, with two abrupt interfaces on Ge(001), and has no native oxide, interlayer, hydrogen or fixed charge. The insulator has just enough extra anions to take the electrons of the faces' cut bonds. The insulator was melted and quenched between the faces by the learned potential PET-MAD, with every mass set to 25 u, under restraints that keep the channel whole, its back bonds free of anions, the anions apart and the film unpolarised. Then r²SCAN relaxed it for up to about eight steps at one k-point, with the channel's inner planes held, and lined up the two sides by the potentials at their atoms. The insulator's edges are medians over 6 cells of the glass alone, which PET-MAD quenched and r²SCAN relaxed. They are from PBE0 with 1/ε∞ of exact exchange, in one snapshot of PET-MAD's zero-point and 300 K vibrations. The channel's edges are HSE06's at r²SCAN's lattice, with the valence edge raised as spin–orbit coupling raises r²SCAN's. The code is our DFT code, but for the channel's lattice and spin–orbit shift and the glass's ε∞, which are VASP's.", "check_against_measurements": {"summary": "This method failed its check, against internal photoemission from one group on 12 channels and photoemission from seven groups on silicon. Between channels, a change in the insulator's conduction edge over the channel's valence edge was 0.68 eV off (root mean square), where 0.5 was allowed and predicting no change gives 0.70. A change of insulator was 0.69 eV off for electrons, against 0.64, and 0.87 for holes, against 0.92. Without silica, both were about twice as far off as predicting no change. Against internal photoemission, the conduction edges of insulators other than silica lay 0.5 eV too low on silicon, on average, and 0.5 eV too high on germanium. Barriers for holes were 0.7 eV too high on average, and Al₂O₃'s and HfO₂'s on silicon 0.9 to 2.3 eV too high. Nine of the alloy channels weren't compared, SiGe among them. The channel's gap, which the barrier for electrons subtracts, is unchecked, as are the density, the permittivity and the bonds.", "properties": {}}, "caveats": ["The potential feels no long-range field, and it sets where the ions near the interface end up, and so the interface's dipole. Melting eight pairs again in r²SCAN moved their mean barriers by up to 0.7 eV, and the standard errors leave that out.", "A stack has a gap if r²SCAN gives it over 0.3 eV at its one k-point. The others are averaged in, and the mean is unsound if they are the majority.", "By our own rule, a cell is partly crystallised if its cations' strongest Bragg peak is over half a perfect crystal's. Glassy ones have 0.15 to 0.4 of it, and some lie between.", "The hybrid's gaps of these glasses can miss those of real films by about 2 eV either way. Silica's is 9.9 eV against a measured 8.9 (Afanas'ev and Stesmans, 2000)."], "this_stack": {"electron_barrier_ev": 2.728, "hole_barrier_ev": 4.847, "r2scan_gap_at_one_k_point_ev": 0.704}, "mean_of_all_stacks": {"electron_barrier_ev": 3.695, "hole_barrier_ev": 3.878, "percent_with_a_gap": 90.0}, "partly_crystallised": false, "strongest_bragg_peak_of_the_cations": 0.177, "mean_atom_of_the_channel_faces": {"bonds_to_insulator_anions": 2.062, "bonds_to_insulator_cations": 0.0, "bonds_along_the_face": 0.0, "share_with_under_four_bonds": 0.0}, "largest_force_left_ev_angstrom": 0.076, "quench_ps": 13.8, "structure_from_learned_potential": {"lattice_angstrom": [[11.361, 0.0, 0.0], [0.0, 11.361, 0.0], [0.0, 0.0, 32.348]], "sites_fractional": [["Ge", 0.0417, 0.034, 0.4407], ["Ge", 0.2476, 0.2277, 0.4325], ["Ge", 0.9882, 0.4893, 0.4421], ["Ge", 0.2934, 0.7564, 0.436], ["Ge", 0.4749, 0.9792, 0.4351], ["Ge", 0.7824, 0.2814, 0.4421], ["Ge", 0.5417, 0.5116, 0.457], ["Ge", 0.7125, 0.7361, 0.4419], ["Ge", 0.1291, 0.3811, 0.3968], ["Ge", 0.3693, 0.1104, 0.3881], ["Ge", 0.133, 0.8691, 0.3991], ["Ge", 0.4003, 0.6085, 0.3963], ["Ge", 0.6218, 0.377, 0.3998], ["Ge", 0.8874, 0.1345, 0.3982], ["Ge", 0.6257, 0.8782, 0.3943], ["Ge", 0.8645, 0.6246, 0.4], ["Ge", 0.005, 0.2561, 0.3518], ["Ge", 0.2411, 0.9888, 0.3487], ["Ge", 0.9957, 0.7495, 0.3553], ["Ge", 0.2551, 0.505, 0.3527], ["Ge", 0.5004, 0.2496, 0.3527], ["Ge", 0.7569, 0.0059, 0.3539], ["Ge", 0.5023, 0.7494, 0.351], ["Ge", 0.7467, 0.4987, 0.3531], ["Ge", 0.125, 0.125, 0.3073], ["Ge", 0.375, 0.375, 0.3073], ["Ge", 0.125, 0.625, 0.3073], ["Ge", 0.375, 0.875, 0.3073], ["Ge", 0.625, 0.125, 0.3073], ["Ge", 0.875, 0.375, 0.3073], ["Ge", 0.625, 0.625, 0.3073], ["Ge", 0.875, 0.875, 0.3073], ["Ge", 0.0, 0.0, 0.2634], ["Ge", 0.25, 0.25, 0.2634], ["Ge", 0.0, 0.5, 0.2634], ["Ge", 0.25, 0.75, 0.2634], ["Ge", 0.5, 0.0, 0.2634], ["Ge", 0.75, 0.25, 0.2634], ["Ge", 0.5, 0.5, 0.2634], ["Ge", 0.75, 0.75, 0.2634], ["Ge", 0.125, 0.375, 0.2195], ["Ge", 0.375, 0.125, 0.2195], ["Ge", 0.125, 0.875, 0.2195], ["Ge", 0.375, 0.625, 0.2195], ["Ge", 0.625, 0.375, 0.2195], ["Ge", 0.875, 0.125, 0.2195], ["Ge", 0.625, 0.875, 0.2195], ["Ge", 0.875, 0.625, 0.2195], ["Ge", 0.0, 0.25, 0.1756], ["Ge", 0.25, 0.0, 0.1756], ["Ge", 0.0, 0.75, 0.1756], ["Ge", 0.25, 0.5, 0.1756], ["Ge", 0.5, 0.25, 0.1756], ["Ge", 0.75, 0.0, 0.1756], ["Ge", 0.5, 0.75, 0.1756], ["Ge", 0.75, 0.5, 0.1756], ["Ge", 0.125, 0.125, 0.1317], ["Ge", 0.375, 0.375, 0.1317], ["Ge", 0.125, 0.625, 0.1317], ["Ge", 0.375, 0.875, 0.1317], ["Ge", 0.625, 0.125, 0.1317], ["Ge", 0.875, 0.375, 0.1317], ["Ge", 0.625, 0.625, 0.1317], ["Ge", 0.875, 0.875, 0.1317], ["Ge", 0.9988, 0.9986, 0.0876], ["Ge", 0.2514, 0.253, 0.0897], ["Ge", 0.0004, 0.5003, 0.0869], ["Ge", 0.2491, 0.7494, 0.0867], ["Ge", 0.4992, 0.9999, 0.0882], ["Ge", 0.7537, 0.2431, 0.085], ["Ge", 0.5005, 0.4962, 0.088], ["Ge", 0.7551, 0.7474, 0.0881], ["Ge", 0.1262, 0.3755, 0.0447], ["Ge", 0.3993, 0.1534, 0.0485], ["Ge", 0.1294, 0.8813, 0.0438], ["Ge", 0.3754, 0.6209, 0.0447], ["Ge", 0.6239, 0.37, 0.0431], ["Ge", 0.8798, 0.1176, 0.0396], ["Ge", 0.6281, 0.8719, 0.0465], ["Ge", 0.8903, 0.6347, 0.0429], ["Ge", 0.0404, 0.2203, 0.002], ["Ge", 0.2556, 0.0344, 0.0138], ["Ge", 0.997, 0.7736, 0.9949], ["Ge", 0.2705, 0.48, 0.9994], ["Ge", 0.491, 0.2998, 0.9858], ["Ge", 0.7693, 0.9646, 0.9997], ["Ge", 0.5188, 0.7296, 0.0041], ["Ge", 0.7427, 0.5183, 0.0073], ["O", 0.9142, 0.1529, 0.6158], ["O", 0.2505, 0.2036, 0.8232], ["O", 0.4518, 0.101, 0.6305], ["O", 0.0218, 0.1641, 0.799], ["O", 0.8029, 0.6965, 0.7869], ["O", 0.1847, 0.9078, 0.6985], ["O", 0.8248, 0.4798, 0.5634], ["Si", 0.0109, 0.9024, 0.5207], ["O", 0.0753, 0.9982, 0.6342], ["O", 0.4504, 0.6768, 0.7435], ["Si", 0.4018, 0.9952, 0.6018], ["O", 0.4627, 0.764, 0.9548], ["O", 0.3859, 0.9176, 0.7397], ["O", 0.8271, 0.8794, 0.7376], ["Si", 0.3357, 0.3095, 0.8376], ["Si", 0.8654, 0.4916, 0.6109], ["Si", 0.7201, 0.9638, 0.7521], ["O", 0.7052, 0.2821, 0.8234], ["Zr", 0.7636, 0.7428, 0.845], ["O", 0.8736, 0.8607, 0.9813], ["O", 0.5468, 0.4866, 0.813], ["O", 0.7303, 0.2537, 0.7355], ["O", 0.8377, 0.14, 0.8558], ["O", 0.9022, 0.8609, 0.5502], ["Si", 0.3778, 0.8776, 0.9438], ["Si", 0.6975, 0.6555, 0.6627], ["O", 0.2856, 0.293, 0.5295], ["Zr", 0.2088, 0.1325, 0.5406], ["Si", 0.7669, 0.8501, 0.5332], ["Si", 0.5905, 0.3659, 0.8345], ["O", 0.5718, 0.4462, 0.5811], ["O", 0.3805, 0.4826, 0.6979], ["O", 0.3049, 0.4132, 0.8051], ["O", 0.6582, 0.4106, 0.8768], ["O", 0.4768, 0.2787, 0.8352], ["O", 0.2667, 0.6805, 0.6878], ["O", 0.1576, 0.7989, 0.7828], ["O", 0.6834, 0.6827, 0.8965], ["Si", 0.006, 0.3104, 0.9105], ["Zr", 0.6271, 0.124, 0.5216], ["O", 0.7228, 0.2294, 0.5748], ["O", 0.4602, 0.5558, 0.8861], ["Si", 0.1599, 0.169, 0.7851], ["O", 0.1207, 0.555, 0.8195], ["O", 0.2984, 0.9209, 0.6255], ["O", 0.0054, 0.5226, 0.6159], ["O", 0.6318, 0.02, 0.8574], ["O", 0.1482, 0.1179, 0.984], ["O", 0.3522, 0.6267, 0.8203], ["O", 0.7423, 0.6787, 0.7089], ["Si", 0.7959, 0.2326, 0.6184], ["O", 0.1148, 0.7729, 0.6379], ["O", 0.287, 0.4992, 0.626], ["O", 0.6918, 0.9917, 0.9543], ["O", 0.5628, 0.7113, 0.8286], ["O", 0.8407, 0.9155, 0.8474], ["Si", 0.0881, 0.2952, 0.7084], ["O", 0.1463, 0.7692, 0.8654], ["O", 0.6846, 0.2107, 0.9082], ["O", 0.6675, 0.4726, 0.4874], ["O", 0.496, 0.4193, 0.943], ["O", 0.137, 0.9782, 0.8347], ["O", 0.0519, 0.7243, 0.9459], ["Zr", 0.5797, 0.0678, 0.9177], ["O", 0.5207, 0.2753, 0.5252], ["O", 0.1603, 0.6369, 0.5539], ["O", 0.7734, 0.7902, 0.4879], ["O", 0.9576, 0.9818, 0.4826], ["O", 0.5157, 0.915, 0.592], ["O", 0.8982, 0.3737, 0.4615], ["O", 0.7756, 0.4752, 0.956], ["Zr", 0.4788, 0.5323, 0.6182], ["Si", 0.3498, 0.6084, 0.7197], ["Si", 0.2485, 0.542, 0.8018], ["O", 0.6825, 0.771, 0.5626], ["O", 0.3753, 0.8761, 0.4579], ["Si", 0.1196, 0.8122, 0.913], ["O", 0.9838, 0.3004, 0.9595], ["O", 0.4884, 0.1754, 0.9557], ["O", 0.111, 0.982, 0.5415], ["Si", 0.3808, 0.4598, 0.915], ["O", 0.0401, 0.9307, 0.9106], ["O", 0.3784, 0.272, 0.4582], ["Zr", 0.0064, 0.0424, 0.8659], ["Zr", 0.4636, 0.8171, 0.7833], ["O", 0.0545, 0.1865, 0.8936], ["O", 0.5238, 0.2102, 0.6991], ["O", 0.4409, 0.9586, 0.9105], ["O", 0.7141, 0.1839, 0.6552], ["O", 0.1571, 0.133, 0.4686], ["O", 0.8001, 0.5985, 0.6347], ["O", 0.8896, 0.6393, 0.8624], ["O", 0.2845, 0.519, 0.9451], ["O", 0.737, 0.2328, 0.4925], ["O", 0.9599, 0.3157, 0.7265], ["Si", 0.835, 0.7355, 0.7407], ["Si", 0.7615, 0.2687, 0.8733], ["O", 0.354, 0.0531, 0.5595], ["O", 0.3613, 0.9462, 0.9875], ["Zr", 0.8682, 0.2596, 0.7752], ["Si", 0.2003, 0.8524, 0.828], ["Si", 0.4015, 0.3305, 0.5038], ["O", 0.35, 0.2958, 0.6546], ["O", 0.4821, 0.689, 0.595], ["Si", 0.2859, 0.4151, 0.6679], ["O", 0.8369, 0.365, 0.6319], ["O", 0.1738, 0.2647, 0.7474], ["Si", 0.5833, 0.7908, 0.5976], ["Si", 0.6636, 0.1765, 0.7016], ["O", 0.0759, 0.4233, 0.894], ["O", 0.6231, 0.8904, 0.7775], ["O", 0.7723, 0.0592, 0.7868], ["O", 0.0495, 0.5501, 0.4879], ["Zr", 0.9783, 0.4979, 0.8485], ["Zr", 0.1342, 0.7407, 0.7279], ["O", 0.2501, 0.6715, 0.4794], ["O", 0.3157, 0.1005, 0.6946], ["O", 0.3444, 0.3408, 0.9989], ["O", 0.3238, 0.3616, 0.8847], ["O", 0.577, 0.6655, 0.4556], ["Si", 0.2792, 0.9971, 0.7256], ["O", 0.0823, 0.1963, 0.6726], ["O", 0.2492, 0.8317, 0.9316], ["O", 0.6217, 0.6157, 0.9861], ["O", 0.204, 0.0482, 0.763], ["O", 0.969, 0.7016, 0.726], ["O", 0.902, 0.4046, 0.8047], ["O", 0.65, 0.7781, 0.6421], ["O", 0.5868, 0.5655, 0.6633], ["Si", 0.1702, 0.9014, 0.6459], ["O", 0.062, 0.7825, 0.5002], ["Si", 0.4142, 0.1756, 0.6704], ["Si", 0.7568, 0.0298, 0.8368], ["Si", 0.4838, 0.5967, 0.8372], ["O", 0.7143, 0.9811, 0.5338], ["O", 0.6693, 0.0374, 0.7141], ["Zr", 0.69, 0.3909, 0.5396], ["Zr", 0.6431, 0.5391, 0.9232], ["Si", 0.0502, 0.1376, 0.6283], ["O", 0.5353, 0.0553, 0.4773], ["O", 0.8783, 0.3438, 0.8864], ["O", 0.3413, 0.8646, 0.8246], ["O", 0.429, 0.4697, 0.4937], ["O", 0.2375, 0.583, 0.7529], ["O", 0.135, 0.1872, 0.5922], ["Si", 0.1294, 0.6584, 0.5049], ["O", 0.1547, 0.4084, 0.686], ["Zr", 0.1453, 0.6149, 0.6122]]}, "structure_after_r2scan": {"lattice_angstrom": [[11.361, 0.0, 0.0], [0.0, 11.361, 0.0], [0.0, 0.0, 32.348]], "sites_fractional": [["Ge", 0.0386, 0.0361, 0.4389], ["Ge", 0.2441, 0.2289, 0.4301], ["Ge", 0.9881, 0.4924, 0.44], ["Ge", 0.2912, 0.7655, 0.4345], ["Ge", 0.4755, 0.983, 0.432], ["Ge", 0.7849, 0.2847, 0.4386], ["Ge", 0.534, 0.5156, 0.4515], ["Ge", 0.7122, 0.7382, 0.4406], ["Ge", 0.129, 0.3852, 0.3959], ["Ge", 0.3682, 0.1134, 0.3865], ["Ge", 0.1311, 0.873, 0.3987], ["Ge", 0.3956, 0.6146, 0.3963], ["Ge", 0.6224, 0.3781, 0.3989], ["Ge", 0.8881, 0.1362, 0.3965], ["Ge", 0.6265, 0.8794, 0.3932], ["Ge", 0.8639, 0.6271, 0.3996], ["Ge", 0.0065, 0.2581, 0.3507], ["Ge", 0.2413, 0.9893, 0.3477], ["Ge", 0.9957, 0.7504, 0.3544], ["Ge", 0.2567, 0.5072, 0.3515], ["Ge", 0.5018, 0.2513, 0.3515], ["Ge", 0.7568, 0.006, 0.3524], ["Ge", 0.5024, 0.7498, 0.3503], ["Ge", 0.7473, 0.499, 0.3523], ["Ge", 0.125, 0.125, 0.3073], ["Ge", 0.375, 0.375, 0.3073], ["Ge", 0.125, 0.625, 0.3073], ["Ge", 0.375, 0.875, 0.3073], ["Ge", 0.625, 0.125, 0.3073], ["Ge", 0.875, 0.375, 0.3073], ["Ge", 0.625, 0.625, 0.3073], ["Ge", 0.875, 0.875, 0.3073], ["Ge", 0.0, 0.0, 0.2634], ["Ge", 0.25, 0.25, 0.2634], ["Ge", 0.0, 0.5, 0.2634], ["Ge", 0.25, 0.75, 0.2634], ["Ge", 0.5, 0.0, 0.2634], ["Ge", 0.75, 0.25, 0.2634], ["Ge", 0.5, 0.5, 0.2634], ["Ge", 0.75, 0.75, 0.2634], ["Ge", 0.125, 0.375, 0.2195], ["Ge", 0.375, 0.125, 0.2195], ["Ge", 0.125, 0.875, 0.2195], ["Ge", 0.375, 0.625, 0.2195], ["Ge", 0.625, 0.375, 0.2195], ["Ge", 0.875, 0.125, 0.2195], ["Ge", 0.625, 0.875, 0.2195], ["Ge", 0.875, 0.625, 0.2195], ["Ge", 0.0, 0.25, 0.1756], ["Ge", 0.25, 0.0, 0.1756], ["Ge", 0.0, 0.75, 0.1756], ["Ge", 0.25, 0.5, 0.1756], ["Ge", 0.5, 0.25, 0.1756], ["Ge", 0.75, 0.0, 0.1756], ["Ge", 0.5, 0.75, 0.1756], ["Ge", 0.75, 0.5, 0.1756], ["Ge", 0.125, 0.125, 0.1317], ["Ge", 0.375, 0.375, 0.1317], ["Ge", 0.125, 0.625, 0.1317], ["Ge", 0.375, 0.875, 0.1317], ["Ge", 0.625, 0.125, 0.1317], ["Ge", 0.875, 0.375, 0.1317], ["Ge", 0.625, 0.625, 0.1317], ["Ge", 0.875, 0.875, 0.1317], ["Ge", 0.9973, 0.9977, 0.0871], ["Ge", 0.2463, 0.2586, 0.09], ["Ge", 0.9999, 0.4998, 0.0866], ["Ge", 0.2492, 0.7473, 0.0865], ["Ge", 0.5021, 0.9971, 0.0891], ["Ge", 0.7514, 0.2462, 0.0854], ["Ge", 0.5006, 0.4958, 0.0879], ["Ge", 0.753, 0.7481, 0.0877], ["Ge", 0.1238, 0.377, 0.0419], ["Ge", 0.3776, 0.133, 0.0523], ["Ge", 0.1218, 0.8719, 0.043], ["Ge", 0.373, 0.6167, 0.0434], ["Ge", 0.6184, 0.3669, 0.0421], ["Ge", 0.8753, 0.1177, 0.0395], ["Ge", 0.6245, 0.8703, 0.0447], ["Ge", 0.8834, 0.6295, 0.0416], ["Ge", 0.0346, 0.2187, 0.001], ["Ge", 0.241, 0.024, 0.0119], ["Ge", 0.9881, 0.7687, 0.9939], ["Ge", 0.272, 0.4759, 0.9964], ["Ge", 0.47, 0.2552, 0.0002], ["Ge", 0.7664, 0.9641, 0.9992], ["Ge", 0.5145, 0.7268, 0.0032], ["Ge", 0.7347, 0.5148, 0.0061], ["O", 0.8984, 0.1543, 0.6158], ["O", 0.2411, 0.2091, 0.819], ["O", 0.4487, 0.0931, 0.6301], ["O", 0.0137, 0.167, 0.7947], ["O", 0.7903, 0.6999, 0.7832], ["O", 0.1626, 0.9119, 0.694], ["O", 0.8287, 0.4876, 0.558], ["Si", 0.0043, 0.905, 0.5182], ["O", 0.0643, 0.0026, 0.6273], ["O", 0.4389, 0.6742, 0.7338], ["Si", 0.3925, 0.9941, 0.5997], ["O", 0.4537, 0.763, 0.9545], ["O", 0.3556, 0.8986, 0.7342], ["O", 0.8075, 0.8783, 0.7319], ["Si", 0.33, 0.3135, 0.8329], ["Si", 0.8636, 0.4994, 0.606], ["Si", 0.7033, 0.9664, 0.7464], ["O", 0.7, 0.283, 0.8199], ["Zr", 0.7587, 0.7395, 0.8425], ["O", 0.8709, 0.8622, 0.9798], ["O", 0.5473, 0.4893, 0.8124], ["O", 0.7203, 0.2603, 0.7337], ["O", 0.831, 0.1404, 0.8502], ["O", 0.8965, 0.8677, 0.5487], ["Si", 0.3726, 0.8779, 0.9423], ["Si", 0.6889, 0.6516, 0.6586], ["O", 0.2842, 0.2951, 0.5272], ["Zr", 0.1999, 0.138, 0.5375], ["Si", 0.7607, 0.8546, 0.5323], ["Si", 0.5846, 0.3645, 0.8321], ["O", 0.576, 0.4511, 0.5749], ["O", 0.3693, 0.4769, 0.6921], ["O", 0.3079, 0.4139, 0.798], ["O", 0.6512, 0.3981, 0.8757], ["O", 0.4704, 0.2783, 0.831], ["O", 0.2467, 0.6707, 0.6803], ["O", 0.1417, 0.7928, 0.7807], ["O", 0.6738, 0.6633, 0.8888], ["Si", 0.9982, 0.3079, 0.9082], ["Zr", 0.6267, 0.1299, 0.5184], ["O", 0.7193, 0.2369, 0.5711], ["O", 0.4419, 0.5673, 0.8811], ["Si", 0.1515, 0.1718, 0.7809], ["O", 0.1242, 0.5486, 0.8175], ["O", 0.2873, 0.9224, 0.6237], ["O", 0.0029, 0.5303, 0.6133], ["O", 0.6242, 0.0188, 0.8547], ["O", 0.1422, 0.116, 0.9825], ["O", 0.3538, 0.6297, 0.8112], ["O", 0.7352, 0.6701, 0.7049], ["Si", 0.7862, 0.2422, 0.6155], ["O", 0.1005, 0.7775, 0.6327], ["O", 0.2819, 0.4915, 0.6196], ["O", 0.6864, 0.9857, 0.9536], ["O", 0.5566, 0.7164, 0.8227], ["O", 0.8326, 0.9156, 0.844], ["Si", 0.0797, 0.2945, 0.704], ["O", 0.1425, 0.7672, 0.864], ["O", 0.6898, 0.2003, 0.9063], ["O", 0.6626, 0.4778, 0.4829], ["O", 0.4862, 0.4326, 0.9381], ["O", 0.1262, 0.9746, 0.8312], ["O", 0.0461, 0.7252, 0.9444], ["Zr", 0.5768, 0.0657, 0.917], ["O", 0.5192, 0.2781, 0.5217], ["O", 0.1579, 0.6433, 0.552], ["O", 0.7689, 0.7965, 0.4869], ["O", 0.9513, 0.9852, 0.4803], ["O", 0.5019, 0.9096, 0.589], ["O", 0.8974, 0.3777, 0.4598], ["O", 0.7676, 0.4705, 0.9548], ["Zr", 0.4751, 0.5248, 0.6122], ["Si", 0.3364, 0.6037, 0.7121], ["Si", 0.248, 0.5415, 0.796], ["O", 0.6766, 0.7729, 0.5612], ["O", 0.3738, 0.8848, 0.456], ["Si", 0.113, 0.8129, 0.9114], ["O", 0.9772, 0.293, 0.9571], ["O", 0.4947, 0.174, 0.9561], ["O", 0.1076, 0.9837, 0.538], ["Si", 0.3719, 0.4669, 0.9113], ["O", 0.0312, 0.9298, 0.9074], ["O", 0.3758, 0.2689, 0.456], ["Zr", 0.9968, 0.0402, 0.8627], ["Zr", 0.4479, 0.8083, 0.7773], ["O", 0.046, 0.1857, 0.8894], ["O", 0.5115, 0.2139, 0.6978], ["O", 0.4389, 0.9545, 0.9084], ["O", 0.697, 0.2067, 0.652], ["O", 0.1519, 0.1367, 0.4665], ["O", 0.7937, 0.6042, 0.6293], ["O", 0.8927, 0.6432, 0.8579], ["O", 0.2724, 0.5187, 0.9424], ["O", 0.7386, 0.2372, 0.4893], ["O", 0.9524, 0.3156, 0.7229], ["Si", 0.8218, 0.7361, 0.7367], ["Si", 0.7546, 0.2682, 0.8705], ["O", 0.3432, 0.0586, 0.5591], ["O", 0.3568, 0.9531, 0.9847], ["Zr", 0.8609, 0.264, 0.7725], ["Si", 0.1901, 0.8486, 0.8251], ["Si", 0.3996, 0.3321, 0.5007], ["O", 0.3395, 0.2874, 0.6495], ["O", 0.4746, 0.6841, 0.5914], ["Si", 0.2767, 0.4087, 0.6613], ["O", 0.8355, 0.3728, 0.627], ["O", 0.1672, 0.2652, 0.7427], ["Si", 0.5735, 0.788, 0.5949], ["Si", 0.6533, 0.1868, 0.6987], ["O", 0.0681, 0.4229, 0.8931], ["O", 0.5962, 0.8968, 0.7674], ["O", 0.7574, 0.0544, 0.7829], ["O", 0.0551, 0.5524, 0.485], ["Zr", 0.9779, 0.4978, 0.8463], ["Zr", 0.1235, 0.7422, 0.7245], ["O", 0.2501, 0.6849, 0.4792], ["O", 0.3081, 0.0978, 0.6929], ["O", 0.3383, 0.336, 0.9926], ["O", 0.3161, 0.3702, 0.879], ["O", 0.5758, 0.6697, 0.4526], ["Si", 0.2613, 0.9939, 0.7216], ["O", 0.0747, 0.193, 0.6691], ["O", 0.2413, 0.8376, 0.9304], ["O", 0.6204, 0.6186, 0.984], ["O", 0.1923, 0.0483, 0.76], ["O", 0.9586, 0.707, 0.723], ["O", 0.8992, 0.4078, 0.8018], ["O", 0.6365, 0.7751, 0.6401], ["O", 0.5818, 0.5572, 0.6578], ["Si", 0.1551, 0.905, 0.6412], ["O", 0.0515, 0.7834, 0.4979], ["Si", 0.406, 0.1721, 0.6683], ["Si", 0.7475, 0.0294, 0.8331], ["Si", 0.4805, 0.6017, 0.834], ["O", 0.7062, 0.9848, 0.5343], ["O", 0.6668, 0.0468, 0.708], ["Zr", 0.6957, 0.3966, 0.5334], ["Zr", 0.6312, 0.5289, 0.9231], ["Si", 0.037, 0.1418, 0.624], ["O", 0.5402, 0.0598, 0.4735], ["O", 0.8726, 0.3428, 0.8831], ["O", 0.3303, 0.8619, 0.8197], ["O", 0.4246, 0.4705, 0.4898], ["O", 0.2281, 0.5828, 0.7475], ["O", 0.1151, 0.1964, 0.5869], ["Si", 0.1278, 0.6643, 0.503], ["O", 0.1461, 0.4052, 0.6802], ["Zr", 0.1449, 0.6191, 0.6104]]}, "definitions": "The barrier for holes is the channel's valence edge less the insulator's, and that for electrons is the insulator's conduction edge less the channel's. By our own rule, the glass's valence edge passes over one filled level for every 20 anions, which in oxides usually puts it 0.2 to 0.7 eV under the highest, and with nitrogen can put it further. Its conduction edge passes over up to as many empty levels that are spread over fewer than ten atoms.", "run_times": ["r²SCAN and HSE06 on the channel's crystal in our DFT code (8 atoms): 44 s on 16 vCPUs (Intel Xeon).", "melt, quench and vibrations of the glass with PET-MAD, 6 runs (111 atoms): 1,100 to 2,789 s each on 4 vCPUs (AMD EPYC, Intel Xeon).", "r²SCAN relaxation of the glass in our DFT code, 6 runs (111 atoms): 137 to 367 s each on 16 vCPUs (AMD EPYC, Intel Xeon).", "levels of the glass in our DFT code, once with HSE06 and twice with dielectric-dependent PBE0, 6 runs (111 atoms): 236 to 490 s each on 16 vCPUs (AMD EPYC, Intel Xeon).", "melt and quench of the insulator on the channel with PET-MAD, 10 runs (236 atoms): 626 to 1,889 s each on 16 vCPUs (AMD EPYC, Intel Xeon).", "r²SCAN relaxation of the stack in our DFT code, 10 runs (236 atoms): 250 to 776 s each on 16 vCPUs (AMD EPYC, Intel Xeon)."]}